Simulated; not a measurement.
{"material": "amorphous Al₀.₇Ge₀.₃O₁.₆₅ on Ge", "family": "amorphous insulators on silicon, germanium and other cubic channels", "design": {"channel": "Ge", "host": "Al", "guest": "Ge", "share": 0.3, "nitrogen": 0}, "what": "one cell of amorphous Al₀.₇Ge₀.₃O₁.₆₅", "formula": "Al32Ge14O76", "method": "Quenched from the melt with the learned potential PET-MAD, which also gave the vibrations, and relaxed with its cell in r²SCAN (our DFT code). The gap with vibrations is from one snapshot, so its difference from the gap at rest is noisy. A gap is at Γ. It passes over one filled level for every 20 anions, and up to as many empty ones that are spread over fewer than ten atoms. Our DFT code is version 0.2.0, and VASP is version 6.6.1, in our patched build r10. PET-MAD gives forces in two ways, as the gradient of its energy and by a quicker direct prediction, which needn't agree with it. This cell was quenched with the gradient, and the glasses in the method's own check against measurements with the direct forces. The optical permittivity is from r²SCAN in VASP.", "check_against_measurements": {"summary": "This method failed its check, against internal photoemission from one group on 12 channels and photoemission from seven groups on silicon. Between channels, a change in the insulator's conduction edge over the channel's valence edge was 0.68 eV off (root mean square), where 0.5 was allowed and predicting no change gives 0.70. A change of insulator was 0.69 eV off for electrons, against 0.64, and 0.87 for holes, against 0.92. Without silica, both were about twice as far off as predicting no change. Against internal photoemission, the conduction edges of insulators other than silica lay 0.5 eV too low on silicon, on average, and 0.5 eV too high on germanium. Barriers for holes were 0.7 eV too high on average, and Al₂O₃'s and HfO₂'s on silicon 0.9 to 2.3 eV too high. Nine of the alloy channels weren't compared, SiGe among them. The channel's gap, which the barrier for electrons subtracts, is unchecked, as are the density, the permittivity and the bonds.", "properties": {}}, "caveats": ["By our own rule, a cell is partly crystallised if its cations' strongest Bragg peak is over half a perfect crystal's. Glassy ones have 0.15 to 0.4 of it, and some lie between.", "The hybrid's gaps of these glasses can miss those of real films by about 2 eV either way. Silica's is 9.9 eV against a measured 8.9 (Afanas'ev and Stesmans, 2000)."], "quench_ps": 14.4, "partly_crystallised": false, "density_g_cm3": 3.12, "optical_permittivity_zz": 2.596, "gap_ev": {"r2scan": 3.445, "hse06": 4.609, "dielectric_dependent_pbe0": 6.76, "dielectric_dependent_pbe0_with_vibrations": 6.369}, "cations": {"Al": {"anions_around": 4.406, "median_bond_angstrom": 1.794}, "Ge": {"anions_around": 4.214, "median_bond_angstrom": 1.761}}, "largest_force_left_ev_angstrom": 0.027, "structure_from_learned_potential": {"lattice_angstrom": [[11.858, 0.0, 0.0], [0.0, 11.858, 0.0], [0.0, 0.0, 11.858]], "sites_fractional": [["O", 0.6617, 0.4059, 0.4975], ["O", 0.2862, 0.4859, 0.6938], ["O", 0.5507, 0.2146, 0.6366], ["O", 0.2613, 0.6197, 0.5506], ["O", 0.8271, 0.2689, 0.9161], ["O", 0.6788, 0.0183, 0.2715], ["O", 0.1366, 0.0193, 0.3995], ["Ge", 0.3298, 0.6641, 0.1216], ["O", 0.1707, 0.8399, 0.9376], ["O", 0.9292, 0.265, 0.6821], ["O", 0.5861, 0.5534, 0.1743], ["O", 0.9808, 0.7382, 0.0887], ["O", 0.5554, 0.8131, 0.4156], ["O", 0.3084, 0.8014, 0.4105], ["Al", 0.5507, 0.0981, 0.328], ["O", 0.4946, 0.5534, 0.5951], ["Al", 0.1744, 0.8765, 0.8013], ["Al", 0.3291, 0.4007, 0.0735], ["O", 0.4754, 0.8761, 0.8412], ["Ge", 0.9498, 0.5929, 0.8197], ["O", 0.7397, 0.6687, 0.5133], ["Ge", 0.2607, 0.6638, 0.4036], ["Ge", 0.2549, 0.1302, 0.7135], ["Al", 0.0258, 0.784, 0.6467], ["Al", 0.7193, 0.3328, 0.0043], ["O", 0.8185, 0.6703, 0.8211], ["Al", 0.5954, 0.19, 0.795], ["O", 0.0534, 0.1876, 0.2261], ["O", 0.3387, 0.0918, 0.6031], ["Al", 0.2681, 0.6389, 0.7007], ["Al", 0.6301, 0.5528, 0.5257], ["Al", 0.3593, 0.314, 0.374], ["O", 0.9426, 0.0686, 0.8678], ["O", 0.4224, 0.1824, 0.3938], ["Ge", 0.8141, 0.1145, 0.911], ["Ge", 0.132, 0.31, 0.2143], ["Al", 0.0014, 0.0493, 0.7374], ["O", 0.5868, 0.6664, 0.8622], ["O", 0.6481, 0.9262, 0.6513], ["O", 0.2689, 0.9992, 0.7992], ["Ge", 0.9074, 0.1893, 0.5622], ["O", 0.7671, 0.226, 0.5086], ["Al", 0.8464, 0.7523, 0.1552], ["O", 0.4684, 0.3839, 0.2908], ["Ge", 0.0568, 0.8978, 0.39], ["O", 0.112, 0.1325, 0.6923], ["Al", 0.3472, 0.3904, 0.7892], ["O", 0.6829, 0.3057, 0.1425], ["O", 0.9308, 0.99, 0.3528], ["O", 0.7517, 0.9216, 0.4654], ["Al", 0.4562, 0.7373, 0.8801], ["Al", 0.7955, 0.9365, 0.6055], ["O", 0.591, 0.5899, 0.3854], ["Al", 0.3964, 0.9967, 0.8807], ["Al", 0.0632, 0.6815, 0.224], ["O", 0.0468, 0.9096, 0.7317], ["O", 0.4437, 0.9615, 0.2644], ["O", 0.5022, 0.1466, 0.1868], ["O", 0.3132, 0.2484, 0.7781], ["Al", 0.0325, 0.1102, 0.3462], ["O", 0.8588, 0.8139, 0.6536], ["O", 0.7474, 0.6889, 0.0506], ["Al", 0.0954, 0.7354, 0.9997], ["Al", 0.6924, 0.5497, 0.0809], ["O", 0.3701, 0.5542, 0.3933], ["O", 0.8341, 0.4037, 0.3284], ["O", 0.215, 0.3175, 0.0945], ["O", 0.386, 0.7191, 0.0025], ["Al", 0.7964, 0.9275, 0.313], ["Al", 0.7096, 0.9917, 0.1223], ["O", 0.1716, 0.7496, 0.7123], ["O", 0.7081, 0.8737, 0.8764], ["O", 0.5056, 0.0732, 0.8135], ["O", 0.7125, 0.0912, 0.8006], ["O", 0.3702, 0.3584, 0.5172], ["Ge", 0.9018, 0.4705, 0.2162], ["O", 0.3569, 0.4319, 0.9311], ["O", 0.0645, 0.6344, 0.8923], ["Al", 0.7327, 0.3194, 0.3801], ["O", 0.147, 0.6166, 0.3321], ["Ge", 0.4627, 0.013, 0.1239], ["O", 0.8225, 0.9034, 0.1545], ["O", 0.5462, 0.0451, 0.4731], ["Ge", 0.8002, 0.6737, 0.657], ["O", 0.6249, 0.2358, 0.3329], ["O", 0.3528, 0.5231, 0.1574], ["O", 0.6477, 0.4642, 0.9662], ["Ge", 0.5489, 0.2936, 0.1949], ["O", 0.1817, 0.679, 0.1142], ["Al", 0.4808, 0.543, 0.2751], ["O", 0.4979, 0.4313, 0.7854], ["O", 0.9565, 0.6353, 0.6689], ["Al", 0.7141, 0.7346, 0.9113], ["O", 0.8188, 0.4648, 0.0925], ["Al", 0.6077, 0.9203, 0.505], ["O", 0.6824, 0.5735, 0.677], ["O", 0.7597, 0.1019, 0.0418], ["O", 0.3625, 0.0214, 0.0209], ["O", 0.9206, 0.6168, 0.241], ["O", 0.0415, 0.8117, 0.5063], ["O", 0.5973, 0.2673, 0.9183], ["O", 0.8934, 0.0496, 0.6244], ["O", 0.4668, 0.3419, 0.0765], ["Al", 0.6108, 0.9534, 0.8021], ["Al", 0.6714, 0.7147, 0.3832], ["Al", 0.4507, 0.1449, 0.5332], ["Al", 0.537, 0.5723, 0.7466], ["O", 0.2239, 0.3269, 0.3274], ["Al", 0.5157, 0.3942, 0.9377], ["O", 0.3998, 0.6621, 0.7646], ["O", 0.7683, 0.7728, 0.2941], ["Ge", 0.666, 0.2981, 0.5978], ["O", 0.0396, 0.4263, 0.1974], ["O", 0.9859, 0.2079, 0.447], ["O", 0.7127, 0.3223, 0.7316], ["Ge", 0.3617, 0.5002, 0.5444], ["Al", 0.4278, 0.8289, 0.3289], ["O", 0.9173, 0.4553, 0.8222], ["O", 0.0632, 0.8199, 0.2707], ["Al", 0.8537, 0.3342, 0.7843], ["O", 0.4149, 0.7105, 0.2371], ["O", 0.5799, 0.9484, 0.0672]]}, "structure_after_r2scan": {"lattice_angstrom": [[11.479, -0.297, -0.172], [-0.297, 11.942, -0.18], [-0.172, -0.18, 12.034]], "sites_fractional": [["O", 0.6682, 0.4063, 0.5055], ["O", 0.2724, 0.483, 0.6878], ["O", 0.5518, 0.2066, 0.6288], ["O", 0.2518, 0.6152, 0.5459], ["O", 0.831, 0.2769, 0.9234], ["O", 0.6827, 0.0211, 0.2751], ["O", 0.1526, 0.0283, 0.3943], ["Ge", 0.3347, 0.6516, 0.1185], ["O", 0.1893, 0.8407, 0.9386], ["O", 0.9427, 0.2822, 0.6901], ["O", 0.5869, 0.5553, 0.1789], ["O", 0.9858, 0.7496, 0.0869], ["O", 0.5545, 0.8063, 0.4119], ["O", 0.3083, 0.7955, 0.4083], ["Al", 0.5596, 0.1038, 0.3295], ["O", 0.4879, 0.5522, 0.5951], ["Al", 0.1786, 0.8741, 0.8046], ["Al", 0.318, 0.3865, 0.0659], ["O", 0.4723, 0.8765, 0.8449], ["Ge", 0.9492, 0.6031, 0.8198], ["O", 0.7373, 0.6686, 0.5169], ["Ge", 0.2582, 0.6567, 0.4015], ["Ge", 0.2565, 0.1235, 0.704], ["Al", 0.0255, 0.7895, 0.6457], ["Al", 0.7203, 0.3458, 0.0061], ["O", 0.8248, 0.6872, 0.8232], ["Al", 0.602, 0.1914, 0.7916], ["O", 0.0312, 0.1841, 0.2317], ["O", 0.3331, 0.0771, 0.5943], ["Al", 0.2598, 0.6363, 0.6946], ["Al", 0.6257, 0.5499, 0.528], ["Al", 0.3579, 0.307, 0.3711], ["O", 0.955, 0.0846, 0.8749], ["O", 0.4254, 0.1818, 0.3941], ["Ge", 0.8232, 0.1226, 0.9209], ["Ge", 0.1186, 0.3025, 0.2082], ["Al", 0.0028, 0.0457, 0.7476], ["O", 0.5879, 0.6711, 0.8599], ["O", 0.6443, 0.9266, 0.6496], ["O", 0.2682, 0.0023, 0.7953], ["Ge", 0.9257, 0.1943, 0.5761], ["O", 0.7817, 0.2348, 0.5133], ["Al", 0.8499, 0.7578, 0.1587], ["O", 0.467, 0.3781, 0.2865], ["Ge", 0.0671, 0.9048, 0.3946], ["O", 0.108, 0.127, 0.6839], ["Al", 0.3374, 0.3908, 0.7809], ["O", 0.6816, 0.2988, 0.1353], ["O", 0.9363, 0.99, 0.3644], ["O", 0.7507, 0.9238, 0.4677], ["Al", 0.4548, 0.7375, 0.8807], ["Al", 0.7955, 0.9384, 0.6065], ["O", 0.5878, 0.5812, 0.3883], ["Al", 0.3991, 0.9994, 0.8792], ["Al", 0.0665, 0.6888, 0.2191], ["O", 0.044, 0.9073, 0.7448], ["O", 0.4324, 0.9454, 0.2505], ["O", 0.4979, 0.1414, 0.193], ["O", 0.317, 0.2465, 0.7643], ["Al", 0.0383, 0.1134, 0.3542], ["O", 0.8596, 0.8187, 0.6502], ["O", 0.7458, 0.6954, 0.0502], ["Al", 0.1041, 0.7424, 0.0019], ["Al", 0.6866, 0.5579, 0.08], ["O", 0.3616, 0.5461, 0.3917], ["O", 0.8356, 0.4189, 0.3302], ["O", 0.1972, 0.3031, 0.0875], ["O", 0.3974, 0.7047, 0.0047], ["Al", 0.7964, 0.9265, 0.3189], ["Al", 0.7176, 0.9969, 0.1283], ["O", 0.1715, 0.7516, 0.7098], ["O", 0.7125, 0.88, 0.8757], ["O", 0.5071, 0.0718, 0.8052], ["O", 0.7179, 0.0935, 0.8093], ["O", 0.3607, 0.3556, 0.5122], ["Ge", 0.8994, 0.4741, 0.2132], ["O", 0.3447, 0.4182, 0.9263], ["O", 0.0727, 0.6386, 0.8941], ["Al", 0.7434, 0.3267, 0.3897], ["O", 0.1394, 0.6137, 0.3235], ["Ge", 0.4601, 0.0079, 0.1226], ["O", 0.8242, 0.9051, 0.1648], ["O", 0.5425, 0.0382, 0.4646], ["Ge", 0.7976, 0.679, 0.66], ["O", 0.6347, 0.2402, 0.3322], ["O", 0.3448, 0.511, 0.1507], ["O", 0.6369, 0.4683, 0.969], ["Ge", 0.5463, 0.29, 0.1899], ["O", 0.1866, 0.6835, 0.1149], ["Al", 0.4778, 0.5362, 0.2757], ["O", 0.4912, 0.4342, 0.785], ["O", 0.9541, 0.6403, 0.6703], ["Al", 0.7186, 0.7438, 0.913], ["O", 0.8113, 0.4679, 0.0896], ["Al", 0.603, 0.9177, 0.5031], ["O", 0.6808, 0.5743, 0.6795], ["O", 0.7805, 0.1012, 0.051], ["O", 0.3637, 0.0271, 0.0152], ["O", 0.9197, 0.6215, 0.2291], ["O", 0.0509, 0.8276, 0.5127], ["O", 0.5946, 0.2702, 0.9135], ["O", 0.8913, 0.0571, 0.6354], ["O", 0.4582, 0.331, 0.072], ["Al", 0.6136, 0.9562, 0.801], ["Al", 0.6715, 0.7091, 0.3851], ["Al", 0.4474, 0.1337, 0.5267], ["Al", 0.5334, 0.5731, 0.7469], ["O", 0.2193, 0.3167, 0.319], ["Al", 0.5062, 0.3874, 0.9337], ["O", 0.3949, 0.6598, 0.764], ["O", 0.7702, 0.7712, 0.2984], ["Ge", 0.6714, 0.2947, 0.5969], ["O", 0.0334, 0.4208, 0.1894], ["O", 0.0043, 0.2079, 0.4621], ["O", 0.7141, 0.3112, 0.7344], ["Ge", 0.3496, 0.4955, 0.5406], ["Al", 0.4264, 0.8219, 0.3228], ["O", 0.8998, 0.4695, 0.8276], ["O", 0.0632, 0.8218, 0.2781], ["Al", 0.859, 0.3361, 0.7925], ["O", 0.4163, 0.6961, 0.2403], ["O", 0.5827, 0.9534, 0.0669]]}, "run_times": ["r²SCAN and HSE06 on the channel's crystal in our DFT code (8 atoms): 44 s on 16 vCPUs (Intel Xeon).", "melt and quench of the insulator on the channel with PET-MAD, 10 runs (255 atoms): 673 to 1,696 s each on 16 vCPUs (AMD EPYC, Intel Xeon).", "r²SCAN relaxation of the stack in our DFT code, 10 runs (255 atoms): 208 to 568 s each on 16 vCPUs (AMD EPYC, Intel Xeon).", "melt, quench and vibrations of the glass with PET-MAD, on its energy's gradient, 6 runs (122 atoms): 2,805 to 4,140 s each on 4 vCPUs (AMD EPYC, Intel Xeon).", "r²SCAN relaxation of the glass in our DFT code, 6 runs (122 atoms): 153 to 290 s each on 16 vCPUs (AMD EPYC, Intel Xeon).", "levels of the glass in our DFT code, once with HSE06 and twice with dielectric-dependent PBE0, 6 runs (122 atoms): 245 to 768 s each on 16 vCPUs (AMD EPYC, Intel Xeon)."]}